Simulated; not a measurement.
{"formula": "ZnTeO4", "space_group": "Pnc2", "property": "spin–orbit splittings at the band edges", "method": {"name": "r²SCAN with spin–orbit coupling", "program": "dft", "known_error": "In our tests on 11 semiconductors with no atom heavier than tellurium, r²SCAN's split-off energies were typically 5% under the measured ones (in Carrier and Wei, arXiv:cond-mat/0403409), while its gaps are usually too narrow, and its spin splittings have had only one test against measurement (Sakano et al., arXiv:1205.3005)."}, "notes": ["The bands, and so the gap, were made self-consistent with spin–orbit coupling, with no atom moved.", "The remaining notes are on the crystal's structure and ground state.", "The gap of an oxide of Zn, Cd, In or tetravalent Sn in r²SCAN is often half the real one."], "values": {"r²SCAN_gap_without_the_coupling_eV": 1.1, "r²SCAN_gap_with_the_coupling_eV": 1.1, "valence_top_at": "Γ", "conduction_bottom_at": "Γ", "valence_spin_splitting_meV": 0, "valence_spin_splitting_coefficient_α_eV_Å": "under 0.05", "conduction_spin_splitting_meV": 0, "conduction_spin_splitting_coefficient_α_eV_Å": "under 0.05"}, "structure": {"cell": {"a": 5.148, "b": 4.609, "c": 5.583}, "sites": [["Zn", "2a", 0, 0, 0], ["Te", "2b", 0.5, 0, 0.324], ["O", "4c", 0.1933, 0.2094, 0.2903], ["O", "4c", 0.3411, 0.7439, 0.5619]], "relaxed_in": "r²SCAN", "starting_structure": "a calculated one from the Alexandria database"}, "ground_state": {"method": "r²SCAN", "program": "dft", "energy_above_hull_meV_per_atom": 23, "magnetic_order": "none"}, "notes_on_the_results": {"notes": ["Without the coupling, neither edge is a threefold level that lies clear of the other bands, so no split-off energy is given.", "Spins at the valence edge: the band's two branches lie within 1 meV of each other. Near Γ they have no splitting that is linear in k, or one with a coefficient under 0.05 eV Å. The fit gives about 0.042, which is too small to be resolved here.", "Spins at the conduction edge: the band's two branches lie within 1 meV of each other. Near Γ they have no splitting that is linear in k, or one with a coefficient under 0.05 eV Å. The fit gives about 0.008, which is too small to be resolved here.", "The remaining notes are on the crystal's structure and ground state.", "The crystal lies 23 meV per atom above another structure of this formula, one built by analogy with a form of CuTeO₄, in space group Pbcn."]}, "run_times": {"this_property": ["r²SCAN+SOC single point with band energies (12 atoms, 72 k-points, with a search for the band edges over many further k-points): 19 s on 16 vCPUs (AMD EPYC)."]}}